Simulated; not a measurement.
{"formula": "SrGe", "space_group": "Cmcm", "property": "core-level binding energy in X-ray photoemission", "of": {"line": "Ge 3d5/2"}, "method": {"name": "HSE06 without the valence electrons' spin–orbit coupling, with a core electron lifted to the Fermi level on one atom in a supercell of 32 atoms, and the valence electrons relaxed (ΔSCF)", "program": "dft", "known_error": "In our tests without moments, this calculation in HSE06 put 15 measured lines of elements past Ti too low by 0.4 to 2.8 eV, so only differences between one element's crystals should be set against measurements."}, "notes": ["The energies are the calculation's own, with no measured line to set their scale. In the supercell, the DFT code's search for a lower state of the electrons was off. Satellites, vibrations and surfaces are left out."], "caution": "The crystal's structure or ground state is in some doubt; see the notes after the results.", "structure": {"cell": {"a": 4.829, "b": 11.385, "c": 4.19}, "sites": [["Sr", "4c", 0, 0.1364, 0.25], ["Ge", "4c", 0, 0.4297, 0.25]], "relaxed_in": "r²SCAN", "starting_structure": "a measured one from the Crystallography Open Database"}, "values": {"binding_energy_from_the_fermi_level_eV": 28.5, "counted_from": "the Fermi level"}, "ground_state": {"method": "r²SCAN", "program": "dft", "energy_above_hull_meV_per_atom": 0, "magnetic_order": "none"}, "notes_on_the_results": {"notes": ["The same calculation in plain r²SCAN gives 29.28 eV. Part of that difference is the core's own, and alike in all of the element's crystals.", "The remaining notes are on the crystal's structure and ground state.", "Learned potentials relaxed some other structures of this formula and put them higher, and DFT didn't calculate them, so one may still be lower."]}, "run_times": {"this_property": ["HSE06 single point (4 atoms, 288 k-points): 19 s on 16 vCPUs (AMD EPYC).", "HSE06 ΔSCF core-level binding energy from a ground state and a spin-polarised core-hole run (32 atoms, 36 k-points): 25 min on 32 vCPUs (Intel Xeon).", "r²SCAN single point (4 atoms, 288 k-points): 7 s on 4 vCPUs (AMD EPYC).", "r²SCAN ΔSCF core-level binding energy from a ground state and a spin-polarised core-hole run (32 atoms, 36 k-points): 3.0 min on 16 vCPUs (AMD EPYC).", "Together these used 14 vCPU-hours."]}}